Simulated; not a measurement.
{"formula": "BaCaMgP2", "space_group": "Cmc2_1", "property": "Seebeck coefficient against doping and temperature", "of": {"carriers": "holes"}, "method": {"name": "Boltzmann equation at a constant relaxation time, on r²SCAN's bands with spin–orbit coupling and without rVV10", "program": "The DFT code and BoltzTraP2 26.3.1", "known_error": "In our only tests with gaps over 1 eV in r²SCAN, on three oxides and TiCoSb, whose gaps reach 2.2 eV, it fell short of all 14 measured coefficients, typically by a third. Our checks add no k-points between the lines that a note describes, so a value can occasionally be off by several times what they show, above all where many bands cross near an edge, as in a supercell."}, "notes": ["Each mass is that of one parabolic band with as many holes and the same conductivity or Seebeck coefficient.", "The values without an axis are for grains of all orientations side by side.", "While one sign of carrier conducts, the coefficient depends on how the relaxation time changes with energy, and not on its length. The second set of values has scattering in proportion to the density of states, which in doped crystals missed measurements by more, nearly always falling short, and sometimes had the wrong sign.", "Doping only moves the Fermi level in the static crystal's bands, which is crude at 10²¹ per cm³. Phonon drag and polarons are left out, and whether the crystal can be so doped or so heated isn't calculated."], "caution": "Some of these results are doubtful; see the notes after them.", "structure": {"cell": {"a": 4.34, "b": 17.305, "c": 6.976}, "sites": [["Ba", "4a", 0, 0.1988, 0], ["Ca", "4a", 0, 0.0271, 0.2953], ["Mg", "4a", 0, 0.4078, 0.131], ["P", "4a", 0, 0.1617, 0.5381], ["P", "4a", 0, 0.4469, 0.5028]], "relaxed_in": "r²SCAN+rVV10", "starting_structure": "a calculated one from the Open Quantum Materials Database"}, "values": {"net_doping_per_cm3": [1e+18, 1e+19, 1e+20, 1e+21], "seebeck_coefficient_microvolt_per_K": {"300 K": [445, 254, 105, 30], "600 K": [559, 363, 185, 67], "900 K": [609, 430, 243, 100]}, "seebeck_coefficient_with_scattering_by_density_of_states_microvolt_per_K": {"300 K": [383, 192, 42, -4], "600 K": [479, 283, 107, 10], "900 K": [507, 345, 159, 27]}, "seebeck_coefficient_by_axis_microvolt_per_K": {"a": {"300 K": [459, 266, 113, 51], "600 K": [577, 381, 203, 101], "900 K": [593, 463, 277, 142]}, "b": {"300 K": [424, 230, 65, 104], "600 K": [514, 318, 140, 163], "900 K": [592, 419, 246, 190]}, "c": {"300 K": [447, 256, 110, 18], "600 K": [561, 365, 186, 44], "900 K": [616, 424, 233, 69]}}, "conductivity_over_relaxation_time_1e18_per_ohm_m_s": {"300 K": [0.05, 0.49, 4.2, 25], "600 K": [0.041, 0.4, 3.6, 24], "900 K": [0.034, 0.33, 3.1, 22]}, "conductivity_over_relaxation_time_by_axis_1e18_per_ohm_m_s": {"a": {"300 K": [0.022, 0.22, 2.1, 16], "600 K": [0.02, 0.2, 1.9, 17], "900 K": [0.02, 0.19, 1.8, 17]}, "b": {"300 K": [0.022, 0.21, 1.4, 3.9], "600 K": [0.013, 0.13, 0.97, 5.5], "900 K": [0.0095, 0.092, 0.8, 6.8]}, "c": {"300 K": [0.11, 1.0, 9.1, 53], "600 K": [0.088, 0.87, 8.0, 49], "900 K": [0.073, 0.72, 6.8, 43]}}, "undoped_seebeck_coefficient_microvolt_per_K": {"600 K": -239, "900 K": -196}, "undoped_seebeck_coefficient_with_scattering_by_density_of_states_microvolt_per_K": {"600 K": -525, "900 K": -397}, "undoped_seebeck_coefficient_by_axis_microvolt_per_K": {"a": {"600 K": -795, "900 K": -565}, "b": {"600 K": -342, "900 K": -273}, "c": {"600 K": 510, "900 K": 326}}, "undoped_conductivity_over_relaxation_time_1e18_per_ohm_m_s": {"600 K": 0.00013, "900 K": 0.0075}, "undoped_conductivity_over_relaxation_time_by_axis_1e18_per_ohm_m_s": {"a": {"600 K": 0.00019, "900 K": 0.011}, "b": {"600 K": 4.6e-05, "900 K": 0.0025}, "c": {"600 K": 0.00014, "900 K": 0.0085}}, "undoped_carriers_of_each_sign_per_cm3": {"600 K": 1200000000000000.0, "900 K": 8e+16}, "fermi_level_below_the_valence_band_top_eV": {"300 K": [-0.07, 0.0, 0.09, 0.32], "600 K": [-0.2, -0.08, 0.06, 0.3], "900 K": [-0.37, -0.19, 0.0, 0.28]}, "conductivity_mass_in_electron_masses": {"300 K": [0.56, 0.57, 0.67, 1.1], "600 K": [0.69, 0.7, 0.77, 1.2], "900 K": [0.84, 0.85, 0.9, 1.3]}, "seebeck_mass_in_electron_masses": {"300 K": [0.69, 0.7, 0.82, 1.0], "600 K": [0.83, 0.84, 0.91, 1.1], "900 K": [0.95, 0.95, 0.99, 1.2]}, "highest_power_factor_over_relaxation_time_1e10_W_per_m_K2_s": {"300 K": 4.8, "600 K": 14, "900 K": 24}, "doping_at_that_power_factor_per_cm3": {"300 K": 2e+20, "600 K": 2e+20, "900 K": 4e+20}, "seebeck_coefficient_at_that_power_factor_microvolt_per_K": {"300 K": 80, "600 K": 135, "900 K": 141}, "with_a_coefficient_of_at_least_100_microvolt_per_K": {"highest_power_factor_over_relaxation_time_1e10_W_per_m_K2_s": {"300 K": 4.7}, "doping_at_that_power_factor_per_cm3": {"300 K": 1e+20}, "seebeck_coefficient_at_that_power_factor_microvolt_per_K": {"300 K": 100}}, "gap_of_these_bands_eV": 1.07}, "ground_state": {"method": "r²SCAN+rVV10", "program": "dft", "energy_above_hull_meV_per_atom": 0, "magnetic_order": "none"}, "notes_on_the_results": {"notes": ["The undoped crystal's own electrons and holes change the coefficient by 10 μV/K or more up to 10¹⁸ per cm³ at 900 K, and the second set's often at heavier doping and lower temperature too. Those values hang on the gap, and on giving electrons and holes the same relaxation time. r²SCAN usually makes a gap too narrow. HSE06 gives these bands a gap of 1.38 eV.", "The bands have a gap of 1.07 eV, against a gap of 1.07 eV without spin–orbit coupling.", "Within 0.3 eV of their top, the valence bands have maxima at Γ (one valley) and at Γ (one valley, 0.29 eV lower).", "The sums count the calculated bands' states within 1.2 eV of the band edges, with BoltzTraP2's limit on the Fermi function's argument (fd._FD_XMAX) set to 60. For the second set, our script finds the mean squared velocity at each energy in bins of 0.005 meV, on up to eight randomly shifted k-meshes.", "BoltzTraP2 interpolated the bands from 375 k-points that symmetry leaves distinct, and misses further points near the edges by about 1 meV. The crystal's lattice planes lie up to 8.7 Å apart, so each k-point near a band edge was put on a line of 12 across the zone, at right angles to those planes. As a check, the sums were repeated with lines of half as many, and with a Fourier series that is smoother from one line to the next, each time with other random shifts. That changes the given tables of Seebeck coefficients and conductivities by 1% or less, with a coefficient's size taken as at least 86 μV/K and at most 500.", "The undoped values hang on the gap, and the coefficient above all on the assumption that electrons and holes have the same relaxation time. At 600 and 900 K they hold only for a perfect crystal, since a real one's defects can outnumber so few carriers. At 300 K so few carriers cross the gap that they aren't given.", "The highest power factor is sought among the dopings of 10¹⁷ to 10²¹ per cm³ that give the coefficient the carriers' own sign, and leave the Fermi level within 0.5 eV of the gap. At 300 K its coefficient is under 100 μV/K in size, so the carriers' own conduction of heat would leave a poor thermoelectric.", "The remaining notes are on the crystal's structure and ground state.", "At its size, the gap in r²SCAN+rVV10 is typically 20 to 40% too narrow, by our tests, and can be under half the real one."]}, "run_times": {"this_property": ["r²SCAN single point, 2 runs (10 atoms): 8 s (40 k-points) and 17 s (162 k-points) on 4 vCPUs (AMD EPYC).", "r²SCAN single point with band energies, 2 runs (10 atoms, 40 k-points): 10 s (bands at 8 k-points) and 21 s (bands at 63 k-points) on 4 vCPUs (AMD EPYC).", "r²SCAN+SOC single point with band energies, 3 runs (10 atoms, 40 k-points): from 18 s (bands at 40 k-points) to 34 s (bands at 94 k-points) on 16 vCPUs (AMD EPYC), summing to 86 s.", "r²SCAN+SOC single point with band energies (10 atoms, 40 k-points, bands at 182 k-points): 50 s on 16 vCPUs (Intel Xeon).", "BoltzTraP2, band interpolation and Boltzmann transport, 3 runs (10 atoms, 18 bands): from 19 s (264 irreducible k-points) to 21 s (375 irreducible k-points) on 4 vCPUs (AMD EPYC), summing to 61 s.", "BoltzTraP2, band interpolation and search for valleys (10 atoms, 18 bands, 199 irreducible k-points): 3 s on 4 vCPUs (AMD EPYC).", "Together these used 44 vCPU-minutes."]}}